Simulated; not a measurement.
{"formula": "BaZn(TeO3)Cl2", "space_group": "Pnma", "property": "relaxed structure and formation energy", "method": {"name": "r²SCAN", "program": "dft", "known_error": "On oxides and halides in our tests, it missed measured formation enthalpies by 0.07 eV per atom and volumes by 1% on average. Its competing phases and elements may have used any of our builds. Put on one zero, their energies agreed within 0.13 meV per atom in nine of ten, but about one magnetic run in fifty ended in another state."}, "notes": ["A learned potential took the relaxation's first steps, and DFT finished it. No distortion of lower symmetry was looked for, except any that an order of spins or orbitals brings, so the crystal may be unstable against one.", "The values with spin–orbit coupling rest on a further run, with no atom moved. All the others leave it out.", "The hull is built from a list of measured and predicted phases of these elements, in the same method. Most of those were relaxed by a learned potential and then loosely by DFT, which in a few left the potential's cell as it was.", "A label such as Ba1 counts that element's sites, in the structure's order.", "Our list of phases has no other structure of this formula, so none was compared.", "The gap in r²SCAN is typically 20 to 30% too narrow, by our tests."], "structure": {"cell": {"a": 12.404, "b": 5.639, "c": 19.31}, "sites": [["Ba", "4c", 0.0559, 0.25, 0.2098], ["Ba", "4c", 0.167, 0.25, 0.6703], ["Zn", "4c", 0.0111, 0.25, 0.4062], ["Zn", "4c", 0.4299, 0.25, 0.5734], ["Te", "4c", 0.2253, 0.25, 0.0476], ["Te", "4c", 0.3604, 0.25, 0.8396], ["Cl", "4c", 0.0609, 0.25, 0.8437], ["Cl", "4c", 0.1214, 0.25, 0.4972], ["Cl", "4c", 0.3027, 0.25, 0.2611], ["Cl", "4c", 0.44, 0.25, 0.4582], ["O", "4c", 0.3403, 0.25, 0.7457], ["O", "4c", 0.3568, 0.25, 0.0931], ["O", "8d", 0.0352, 0.5063, 0.3389], ["O", "8d", 0.1691, 0.0068, 0.1034]], "relaxed_in": "r²SCAN", "before_relaxation": {"source": "a calculated one from the Materials Project", "space_group": "Pnma", "cell": {"a": 12.521, "b": 5.722, "c": 19.82}, "sites": [["Ba", "4c", 0.0571, 0.25, 0.2104], ["Ba", "4c", 0.1674, 0.25, 0.6699], ["Zn", "4c", 0.0138, 0.25, 0.4064], ["Zn", "4c", 0.4298, 0.25, 0.5725], ["Te", "4c", 0.2254, 0.25, 0.0488], ["Te", "4c", 0.3599, 0.25, 0.8393], ["Cl", "4c", 0.0594, 0.25, 0.8452], ["Cl", "4c", 0.1244, 0.25, 0.4952], ["Cl", "4c", 0.3059, 0.25, 0.2593], ["Cl", "4c", 0.4398, 0.25, 0.4597], ["O", "4c", 0.3392, 0.25, 0.7468], ["O", "4c", 0.3582, 0.25, 0.0927], ["O", "8d", 0.0356, 0.5064, 0.3388], ["O", "8d", 0.1697, 0.0071, 0.1042]]}}, "values": {"formation_energy_eV_per_atom": -1.938, "energy_above_hull_meV_per_atom": 0, "cohesive_energy_eV_per_atom": 4.05, "band_gap_eV": 4.29, "gap_is_direct": false, "least_direct_gap_eV": 4.31, "density_g_per_cm3": 4.42, "volume_Å3_per_atom": 21.11, "magnetic_order": "none", "formation_energy_with_spin_orbit_eV_per_atom": -1.931, "band_gap_with_spin_orbit_eV": 4.24, "least_direct_gap_with_spin_orbit_eV": 4.27, "dimensions_of_bonding": 3, "is_polar": false, "nearest_neighbours_Å": {"Te–O": 1.83, "Zn–O": 1.91, "Zn–Cl": 2.23, "Ba–O": 2.6, "Ba–Cl": 3.19}, "neighbours": {"Ba1": "6 O (2 at 2.84, 2 at 2.89 and 2 at 3.18 Å) and 5 Cl at 3.19 to 3.55 Å", "Ba2": "7 O at 2.60 to 3.20 Å and 4 Cl (2 at 3.34, 1 at 3.39 and 1 at 3.60 Å)", "Zn1": "3 O (1 at 1.91 and 2 at 1.97 Å) and 1 Cl at 2.23 Å [ZnO₃Cl tetrahedron, angles 95 to 128°]", "Zn2": "2 O at 1.99 Å (94° apart) and 2 Cl at 2.23 and 2.28 Å [ZnO₂Cl₂, with angles of 94, 104, 109 and 131°]", "Te1 and Te2": "3 O at 1.83 to 1.89 Å [TeO₃ trigonal pyramid]", "Cl1": "1 Zn at 2.28 Å and 3 Ba (2 at 3.33 and 1 at 3.60 Å)", "Cl2 and Cl4": "1 Zn at 2.23 Å and 1 Ba at 3.39 to 3.55 Å", "Cl3": "4 Ba (1 at 3.19, 1 at 3.22 and 2 at 3.34 Å)", "O1": "1 Te at 1.83 Å and 3 Ba (1 at 2.60 and 2 at 3.18 Å)", "O2 and O3": "1 Te at 1.85 to 1.89 Å, 1 Zn at 1.91 to 1.97 Å (Te–O–Zn 129 to 152°) and 2 Ba at 2.86 to 3.20 Å", "O4": "1 Te at 1.88 Å, 1 Zn at 1.99 Å (Te–O–Zn 126°) and 2 Ba at 2.81 and 2.84 Å"}, "shortest_distances_of_other_pairs_Å": {"Ba–Zn": 3.76, "Ba–Te": 3.77}, "lowest_mixture_of_other_formulas": [{"formula": "Zn2Te3O8", "space_group": "C2/c", "share_of_atoms": 0.542, "formation_energy_eV_per_atom": -1.279, "structure_is_from": "the Materials Project"}, {"formula": "BaCl2", "space_group": "Fm-3m", "share_of_atoms": 0.375, "formation_energy_eV_per_atom": -2.951, "structure_is_from": "the Materials Project"}, {"formula": "ZnO", "space_group": "P6_3mc", "share_of_atoms": 0.083, "formation_energy_eV_per_atom": -1.636, "structure_is_from": "the Materials Project"}], "energy_above_that_mixture_meV_per_atom": -2}, "measured": ["Measured on BaZn(TeO3)Cl2 (orthorhombic): optical gap 4.48 eV."], "notes_on_the_results": {"notes": ["Through its 5 Cl and 6 O, Ba1 shares faces with 4 Ba, edges with 2 Ba, 3 Zn and 3 Te, and corners with 2 Ba and 1 Zn. Through its 4 Cl and 7 O, Ba2 shares faces with 4 Ba, edges with 2 Ba, 3 Zn and 3 Te, and corners with 2 Zn and 1 Te. Through its 1 Cl and 3 O, Zn1 shares edges with 3 Ba, and corners with 1 Ba and 3 Te. Through its 2 Cl and 2 O, Zn2 shares edges with 3 Ba, and corners with 2 Ba and 2 Te. Through its 3 O, Te1 shares edges with 3 Ba, and corners with 3 Zn. Through its 3 O, Te2 shares edges with 3 Ba, and corners with 1 Ba and 2 Zn.", "The formation energy is relative to bcc Ba, hcp Zn, trigonal Te, Cl₂ molecules and O₂ molecules.", "The BaCl₂ in the mixture lies 4 meV per atom below its usual form, which is in space group Pnma (COD 1528836).", "The relaxed crystal is itself among the listed phases, one from the Materials Project, and the Materials Project or the COD lists a sample in its space group.", "No moments survive from a start with parallel spins.", "The band gap is indirect, from Γ to a point near k = (0.23, 0.3, 0). The least direct gap lies at Γ. Here k is in the reciprocal axes of the conventional cell."]}, "run_times": {"relaxation_and_ground_state": ["The learned potential PET-MAD, first guess at the structure, which DFT may not use (64 atoms): 17 s on 4 vCPUs (AMD EPYC).", "r²SCAN single point, 2 runs (64 atoms): 33 s (8 k-points, spin-polarised) and 46 s (36 k-points) on 16 vCPUs (Intel Xeon).", "r²SCAN single point (64 atoms, 6 k-points): 42 s on 4 vCPUs (Intel Xeon).", "r²SCAN relaxation (64 atoms, 8 k-points, 7 steps): 31 s on 16 vCPUs (AMD EPYC).", "r²SCAN single point with band energies, 4 runs (64 atoms, 8 k-points): from 18 s (bands at 10 k-points) to 48 s (bands at 27 k-points) on 16 vCPUs, summing to 1.8 min.", "r²SCAN+SOC single point with band energies (64 atoms, 6 k-points, bands at 14 k-points): 2.3 min on 16 vCPUs (Intel Xeon).", "Together these used 99 vCPU-minutes."]}}